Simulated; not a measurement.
{"formula": "CoCrO4", "space_group": "Cmcm", "property": "thermal expansion", "method": {"name": "the quasi-harmonic approximation to first order (Grüneisen's relation), by finite displacements in r²SCAN+U", "program": "The DFT code for the forces and stresses, with our own scripts for the phonons and their sums", "known_error": "In our test of r²SCAN on 31 insulators without moments, mostly simple and all bonded in three dimensions, the mean coefficient near 300 K was typically 9% from the measured one, and nine in ten were within 20%, while the seven whose axes were compared, all uniaxial, were typically 1 × 10⁻⁶/K off along an axis and 4 at worst, which a crystal that expands more may exceed."}, "notes": ["The phonons are frozen waves at 2 special wavevectors, in supercells of up to 48 atoms, with the crystal pulled and pushed by up to 0.8%.", "The modes and the stiffness are kept as at 0 K, so above 300 K a real crystal's coefficient usually rises further than these do.", "The full quasi-harmonic approximation, which lets the crystal soften as it swells and here, as a simplification, takes each frequency as a straight line in the strain, tends to overshoot in insulators.", "The listed modes are at the volume of 0 K, and their Grüneisen parameters are for pressure from all sides. A single mode's is less sure than a group's, above all at a low frequency.", "Left out are defects, melting and other changes of phase, and any anharmonicity beyond the modes' shift with strain.", "The spins are held in their order of 0 K at every temperature, so the change of volume as that order is lost, as in Invar, is left out too, as is their heat capacity.", "Heat's excitation of an ion's low-lying d or f levels isn't calculated, so where such levels are unequally filled the axes can be far off.", "A mean coefficient is over the directions, and at one temperature unless a range is named. The bulk moduli are Reuss's bound. Those at 0 and 300 K are the static lattice's at those temperatures' volumes, so they have only the softening that comes from swelling. The modes are grouped by frequency, and their Grüneisen parameters are weighted by heat capacity. Those, the thermal pressures and any compliances are at the volume of 0 K with zero-point motion, and the mean coefficient is the thermal pressure over three times the modulus there.", "Wavevectors q are in the reciprocal axes of the conventional cell.", "The remaining notes are on the crystal's structure and ground state.", "In our tests on oxides, the gap in r²SCAN with a U missed measured ones by 0.5 eV on average, and was about as often too wide as too narrow.", "r²SCAN+U can choose the wrong magnetic order, or give one to a crystal that really has none."], "caution": "Some of these results are doubtful; see the notes after them.", "values": {"mean_linear_expansion_at_300_K_1e-6_per_K": 9.8, "expansion_by_axis_at_300_K_1e-6_per_K": {"a": 5.9, "b": 8.7, "c": 14.9}, "thermal_pressure_by_axis_at_300_K_MPa_per_K": {"a": 2.7, "b": 1.9, "c": 2.2}, "compliances_at_0_K_per_TPa": {"S11": 6.12, "S22": 9.91, "S33": 12.0, "S12": -2.14, "S13": -3.0, "S23": -1.87}, "mean_linear_expansion_by_temperature_1e-6_per_K": {"100 K": 4.7, "200 K": 8.4, "300 K": 9.8, "400 K": 10.5, "500 K": 10.9, "700 K": 11.3, "1000 K": 11.5, "1300 K": null}, "mean_linear_expansion_from_300_to_1000_K_1e-6_per_K": 11.0, "fully_quasi_harmonic_expansion_at_300_K_1e-6_per_K": 10.2, "mean_gruneisen_parameter_at_300_K": 0.83, "mean_frequency_by_third_of_the_modes_cm-1": {"lowest": 156, "middle": 322, "highest": 739}, "gruneisen_parameter_by_third_of_the_modes": {"lowest": 0.8, "middle": 1.0, "highest": 0.5}, "part_of_mean_expansion_by_third_of_the_modes_1e-6_per_K": {"lowest": 4.3, "middle": 4.5, "highest": 1.0}, "thermal_pressure_at_300_K_MPa_per_K": 2.1, "zero_point_swelling_percent_of_volume": 0.73, "volume_at_300_K_Å3_per_atom": 12.04, "density_at_300_K_g_per_cm3": 4.02, "static_bulk_modulus_GPa": 73, "bulk_modulus_at_0_K_GPa": 71, "bulk_modulus_at_300_K_GPa": 70, "heat_capacity_at_constant_pressure_at_300_K_J_per_K_mol_atoms": 18.3, "specific_heat_at_300_K_J_per_g_K": 0.627, "calculated_wavevectors": [{"at": "q = (1/4, 1/4, 0)", "percent_of_zone": 50.0, "modes_as_cm-1_and_gruneisen_parameter": [[58, 0.6], [61, 1.1], [115, 1.0], [130, 0.9], [145, 0.8], [150, 1.0], [164, 0.8], [174, 1.6], [184, 0.86], [198, 0.46], [205, 0.33], [228, 1.12], [237, 1.93], [244, 1.68], [265, 1.19], [282, 1.65], [283, 1.11], [311, 1.64], [361, 0.34], [375, 0.08], [380, 0.36], [384, 0.69], [400, 0.1], [400, 1.0], [407, 0.14], [416, 0.23], [424, 0.81], [436, 0.8], [776, 0.4], [810, 0.4], [821, 0.38], [881, 0.28], [958, 0.16], [958, 0.07], [978, 0.15], [981, 0.08]]}, {"at": "q = (1/4, 3/4, 0)", "percent_of_zone": 50.0, "modes_as_cm-1_and_gruneisen_parameter": [[92, 0.6], [114, 0.5], [128, 0.8], [135, 0.6], [148, 0.5], [158, 0.7], [165, 0.8], [173, 1.6], [187, 0.87], [201, 1.55], [209, 0.77], [224, 0.26], [235, 1.68], [245, 1.75], [253, 1.06], [257, 1.8], [257, 1.71], [289, 1.88], [359, 0.06], [366, 0.48], [374, 0.16], [380, 0.83], [391, 0.09], [403, 0.2], [413, 0.9], [418, 0.23], [430, 0.9], [461, 0.63], [779, 0.36], [795, 0.42], [837, 0.36], [866, 0.29], [965, 0.16], [970, 0.1], [973, 0.16], [990, 0.05]]}]}, "measured": ["Measured on CoCrO4 (phase not stated): density 4 g/cm³ (298 K).", "Measured: volume 11.92 Å³/atom (diffraction)."], "structure": {"cell": {"a": 5.504, "b": 8.242, "c": 6.291}, "sites": [["Co", "4a", 0, 0, 0], ["Cr", "4c", 0, 0.359, 0.25], ["O", "8f", 0, 0.2455, 0.0418], ["O", "8g", 0.2527, 0.4753, 0.25]], "relaxed_in": "r²SCAN+U (U = 2.3 eV on Co and 1 eV on Cr)", "starting_structure": "a measured one from the Crystallography Open Database"}, "ground_state": {"method": "r²SCAN+U", "program": "dft", "energy_above_hull_meV_per_atom": 0, "magnetic_order": "antiferromagnetic"}, "notes_on_the_results": {"notes": ["As a check, a set that samples the zone more coarsely (one special wavevector, in a supercell of 24 atoms) gives a mean coefficient of 9.6 × 10⁻⁶/K and a mean Grüneisen parameter of 0.82, both at 300 K. Along an axis the two sets' coefficients differ by up to 0.7 × 10⁻⁶/K. Both sets were chosen by the learned potential PET-OMat, which gives 13.5 × 10⁻⁶/K for the mean coefficient at 300 K, on a structure that the potential relaxed and DFT didn't.", "By 1300 K its length along an axis has changed by over 1.7%, beyond which this first-order theory isn't trusted. At face value, and if the crystal stays solid, its mean coefficient is 11.6 × 10⁻⁶/K at 1300 K, which isn't counted as a result.", "In the coarser set of wavevectors, the Grüneisen parameters of the groups of modes differ by up to 0.10, and their mean frequencies by up to 3%.", "No mode at these wavevectors has a negative Grüneisen parameter.", "In DFT the crystal has no imaginary mode at the wavevectors that were calculated for these numbers, near the volume that zero-point motion gives it. It is stable throughout the zone in the learned potential PET-OMat, on a structure that the potential relaxed and DFT didn't.", "A separate calculation of its harmonic spectrum, by frozen waves, found no imaginary mode at its own wavevectors."]}, "run_times": {"this_property": ["The learned potential PET-OMat, relaxation, and quasi-harmonic phonons in supercells (12-atom unit cell): 1.9 min on 4 vCPUs (AMD EPYC).", "r²SCAN+U single point, 240 runs (spin-polarised): from 18 s (24 atoms, 90 k-points) to 8.6 min (48 atoms, 48 k-points) on 16 vCPUs, summing to 11 h.", "Together these used 170 vCPU-hours."]}}